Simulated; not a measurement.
{"formula": "Ta2NbMo", "space_group": "P4/mmm", "property": "plasma frequency and Fermi velocity", "method": {"name": "r²SCAN", "program": "The DFT code and BoltzTraP2 26.3.1", "known_error": "In our tests on 28 metals, its plasma frequencies missed the measured ones by 13% in the median and were mostly too high, most of all in the magnets Fe and FeSn, at 1.7 and 2.6 times the measured."}, "notes": ["BoltzTraP2 interpolated the bands from 256 irreducible k-points. The sums over the Fermi surface are at 300 K, without spin–orbit coupling. The plasma frequency is Drude's, unscreened. All electrons are taken to have one mean free path λ, which isn't calculated. Correlations that make electrons heavier are left out."], "values": {"plasma_frequency_eV": 7.77, "rms_fermi_velocity_1e5_m_per_s": 6.03, "resistivity_times_mean_free_path_1e-16_ohm_m2": 5.39, "lowest_plasma_frequency_eV": 7.66, "highest_plasma_frequency_eV": 7.82, "resistivity_times_mean_free_path_along_best_axis_1e-16_ohm_m2": 5.23, "resistivity_times_mean_free_path_along_worst_axis_1e-16_ohm_m2": 5.74}, "structure": {"cell": {"a": 3.244, "c": 6.584}, "sites": [["Ta", "2g", 0, 0, 0.2602], ["Nb", "1c", 0.5, 0.5, 0], ["Mo", "1d", 0.5, 0.5, 0.5]], "relaxed_in": "r²SCAN", "starting_structure": "a calculated one from the Alexandria database"}, "ground_state": {"method": "r²SCAN", "program": "dft", "energy_above_hull_meV_per_atom": 25, "magnetic_order": "none"}, "notes_on_the_results": {"notes": ["The plasma frequency is 7.82 eV in the ab plane and 7.66 along c, with a root mean square of 7.77. On their own k-mesh, these sums have 1.10 states per eV and atom at the Fermi level.", "The resistivity times λ is 5.23 × 10⁻¹⁶ Ω m² in the ab plane and 5.74 along c, with a harmonic mean of 5.39."]}, "run_times": {"this_property": ["r²SCAN single point with band energies, 3 runs (4 atoms, 576 k-points): from 9 s (bands at 108 k-points) to 15 s (bands at 320 k-points) on 4 vCPUs (AMD EPYC), summing to 35 s.", "BoltzTraP2, band interpolation and Boltzmann transport, 2 runs (4 atoms, 6 bands): 10 s (256 irreducible k-points) and 12 s (108 irreducible k-points) on 4 vCPUs (AMD EPYC).", "Together these used 3.8 vCPU-minutes."]}}